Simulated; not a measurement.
{"formula": "Pb2As3O6Br", "space_group": "P2_1/m", "property": "lattice thermal conductivity", "of": {"temperature_K": 300}, "method": {"name": "the phonons' Boltzmann equation with three-phonon, four-phonon and isotope scattering, and wave-like tunnelling between branches, on forces from r²SCAN", "program": "The DFT code, phono3py 4.13 and FourPhonon 1.3, with our own scripts for the force constants", "known_error": "In our test of r²SCAN near 300 K on 7 crystals with such strongly damped phonons, it was typically a factor of 1.4 from the measured value, and mostly too low."}, "notes": ["The crystal is taken as perfectly ordered, and any mixing of its elements on one kind of site, as in a solid solution, would usually lower the conductivity, and greatly if their masses differ widely.", "The conductivity is a mean over directions, for the perfect lattice as it is at 0 K, whether or not that survives to this temperature.", "The force constants were fitted to the forces in 70 randomly displaced supercells, with Born charges found by perturbation theory with r²SCAN.", "The strongest bonds set the cubic forces' share, which says little of a loosely held atom.", "The carriers' medians are weighted by the heat that each mode carries, and that of the free path needn't be the product of the other two. These medians follow whichever modes still carry the heat, so more scattering can raise them.", "The carriers' speed along a direction is only its part that way, and the figures that name no direction are of the mean.", "Branches are counted from the lowest at each wavevector.", "The phonons' mesh has 225 wavevectors, and a listed mode's share of the heat is that of all its equivalent wavevectors together. The modes nearest Γ also stand for the longer waves that the mesh misses, so their shares, and those of the lowest frequencies, depend on the mesh. The four-phonon rates are sampled at random, so the lifetime and share of a mode that is scattered mostly that way can be far off.", "Tunnelling between branches is in the conductivity, and is left out of the shares of the heat and of the medians.", "An element's sites are numbered in the order in which the structure lists them.", "Wavevectors q are in the reciprocal axes of the conventional cell.", "The vibrations are calculated without spin–orbit coupling, which can shift them with such heavy atoms.", "The remaining notes are on the crystal's structure and ground state.", "The gap in r²SCAN is typically 20 to 30% too narrow, by our tests.", "With spin–orbit coupling a gap in r²SCAN is usually too narrow, so it needn't be nearer the real one than the gap without."], "caution": "Some of these results are doubtful; see the notes after them.", "structure": {"cell": {"a": 8.344, "b": 5.378, "c": 10.776, "beta": 107.48}, "sites": [["Pb", "2e", 0.0315, 0.25, 0.221], ["Pb", "2e", 0.157, 0.25, 0.6076], ["As", "2e", 0.6002, 0.25, 0.1845], ["As", "2e", 0.6037, 0.25, 0.8352], ["As", "2e", 0.7346, 0.25, 0.5831], ["O", "2e", 0.7655, 0.25, 0.7597], ["O", "2e", 0.7998, 0.25, 0.2977], ["O", "4f", 0.1185, 0.509, 0.4087], ["O", "4f", 0.4809, 0.0032, 0.7368], ["Br", "2e", 0.1919, 0.25, 0.9236]], "relaxed_in": "r²SCAN", "starting_structure": "a calculated one from the Materials Project"}, "values": {"conductivity_W_per_m_K": 0.76, "conductivity_by_axis_W_per_m_K": {"a": 0.57, "b": 1.4, "c": 0.35}, "principal_conductivities_W_per_m_K": [0.29, 0.58, 1.4], "isotopically_pure_conductivity_W_per_m_K": 0.76, "conductivity_in_100_nm_grains_W_per_m_K": 0.73, "conductivity_by_axis_within_one_100_nm_grain_W_per_m_K": {"a": 0.53, "b": 1.4, "c": 0.33}, "frequency_below_which_heat_is_carried_in_100_nm_grains_cm-1": {"50%": 69, "90%": 486}, "percent_of_heat_by_the_lowest_three_branches_in_100_nm_grains": 37, "lattice_thermal_diffusivity_mm2_per_s": 0.43, "isochoric_heat_capacity_MJ_per_m3_K": 1.78, "heat_carriers": {"median_free_path_nm": 2.1, "median_speed_km_per_s": 1.4, "median_lifetime_ps": 1.5, "percent_of_heat_capacity_that_carries_half_the_heat": 4.4}, "heat_carriers_along_the_best_direction": {"median_speed_km_per_s": 1.5, "median_lifetime_ps": 0.86, "percent_of_heat_capacity_that_carries_half_the_heat": 4.2}, "heat_carriers_along_the_worst_direction": {"median_speed_km_per_s": 0.91, "median_lifetime_ps": 6.8, "percent_of_heat_capacity_that_carries_half_the_heat": 0.23}, "frequency_below_which_heat_is_carried_cm-1": {"50%": 53, "90%": 388}, "percent_of_heat_by_frequency_cm-1": {"0 to 100": 59, "100 to 200": 20, "200 to 300": 8, "300 to 400": 2, "400 to 500": 1, "500 to 600": 4, "over 600": 5}, "percent_of_heat_by_branch": {"1": 11, "2": 18, "3": 12, "4": 5, "5": 1, "6": 2, "7 to 72": 52}, "modes_that_carry_the_most_heat": [{"branch": 2, "at": "q = (0, 1/9, 0)", "equivalent_wavevectors": 2, "frequency_cm-1": 11, "speed_km_per_s": 1.8, "lifetime_ps": 28, "percent_of_heat": 2.5}, {"branch": 3, "at": "q = (0, 0, 1/5)", "equivalent_wavevectors": 2, "frequency_cm-1": 15, "speed_km_per_s": 2.2, "lifetime_ps": 16, "percent_of_heat": 2.0}, {"branch": 2, "at": "q = (1/5, 1/9, 0)", "equivalent_wavevectors": 4, "frequency_cm-1": 20, "speed_km_per_s": 1.7, "lifetime_ps": 11, "percent_of_heat": 1.7}, {"branch": 2, "at": "q = (0, 1/9, 1/5)", "equivalent_wavevectors": 4, "frequency_cm-1": 15, "speed_km_per_s": 1.6, "lifetime_ps": 13, "percent_of_heat": 1.6}, {"branch": 3, "at": "q = (1/5, 0, 0)", "equivalent_wavevectors": 2, "frequency_cm-1": 21, "speed_km_per_s": 2.3, "lifetime_ps": 8.5, "percent_of_heat": 1.5}, {"branch": 2, "at": "q = (1/5, 0, −1/5)", "equivalent_wavevectors": 2, "frequency_cm-1": 14, "speed_km_per_s": 1.4, "lifetime_ps": 19, "percent_of_heat": 1.3}, {"branch": 2, "at": "q = (1/5, 0, 0)", "equivalent_wavevectors": 2, "frequency_cm-1": 11, "speed_km_per_s": 1.4, "lifetime_ps": 18, "percent_of_heat": 1.2}, {"branch": 3, "at": "q = (0, 1/9, 0)", "equivalent_wavevectors": 2, "frequency_cm-1": 26, "speed_km_per_s": 2.6, "lifetime_ps": 5.5, "percent_of_heat": 1.1}], "heat_capacity_weighted_anharmonic_linewidth_percent_of_frequency": 6.4, "cubic_forces_at_classical_thermal_displacements_percent_of_harmonic": 16, "four_phonon_percent_of_heat_carrying_phonons_scattering": 17, "tunnelling_percent_of_conductivity": 36}, "ground_state": {"method": "r²SCAN", "program": "dft", "energy_above_hull_meV_per_atom": 0, "magnetic_order": "none"}, "notes_on_the_results": {"notes": ["The direction of the lowest principal value lies 10° from the normal to a and b.", "The conductivity would be 17% higher without four-phonon scattering, and 1% lower in the relaxation-time approximation.", "Our own correction for the longest sound waves, which phono3py's mesh samples poorly, gives 6% of the conductivity.", "The grains' walls are taken to scatter every phonon. The conductivity in grains includes 0.27 W/(m K) of tunnelling, which was calculated again with the walls' scattering added to the modes' widths. The values by axis within one grain include tunnelling.", "Tunnelling isn't calculated again for the mean values without four-phonon scattering and with one isotope of each element, but is held at 0.27 W/(m K).", "By the fitted force constants, the lowest optical mode at Γ is 27 cm⁻¹, moving the atoms mostly along a, with 59% of its kinetic energy on Pb (47% on Pb1 and 12% on Pb2), 23% on As and 12% on O; and the lowest mode of the waves that double the cell, at q = (0, 0, 1/2), is 11 cm⁻¹, moving the atoms mostly along b, with 64% of its kinetic energy on Pb (35% on Pb2 and 29% on Pb1) and 24% on As (10% on As3). Under 40 cm⁻¹ the fit can be off by tens of cm⁻¹, and can hide a weak instability. A mode can be low because its atoms are heavy, so these shares needn't show which atom is held most loosely.", "At 300 K its phonons are strongly damped. Heat then also shifts their frequencies, which is left out, and can change the value by a third or more.", "A separate calculation of its harmonic spectrum, by frozen waves, found no imaginary mode at its own wavevectors."]}, "run_times": {"this_property": ["Drawing of randomly displaced supercells: 2 s on 4 vCPUs (AMD EPYC).", "r²SCAN single point, 72 runs: from 8 s (72 atoms, 3 k-points) to 36 s (120 atoms, 4 k-points) on 16 vCPUs (AMD EPYC), summing to 21 min.", "r²SCAN single point, 2 runs (72 atoms, 2 k-points): 24 to 26 s each on 4 vCPUs (AMD EPYC).", "r²SCAN DFPT permittivity and Born charges with their ground state (24 atoms, 24 k-points, further k-points of its own for the field's response): 40 s on 16 vCPUs (AMD EPYC).", "phono3py and FourPhonon, phonon Boltzmann transport with three-phonon scattering and randomly sampled four-phonon processes, after a fit of force constants to given forces (24 atoms, 225 three-phonon q-points): 9.3 min on 16 vCPUs (AMD EPYC).", "Together these used 8.4 vCPU-hours."]}}